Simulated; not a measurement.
{"formula": "MnFe3Sn2(PO4)6", "space_group": "R3", "property": "band gap and magnetic moments under pressure", "method": {"name": "r²SCAN+U (U = 1.7 eV on Mn and 2.5 eV on Fe), from cells of slightly less and more volume with the shape and atoms relaxed, at 0 K", "program": "dft", "known_error": "In our tests of r²SCAN on nine mostly stiff crystals without moments, the gap's dE/d ln V was on average 1.0 eV from the measured one and its dE/dP 7 meV per GPa, though a soft crystal's error per GPa can be many times that, and those tests say nothing of a magnet's slopes."}, "notes": ["The slopes leave out spin–orbit coupling, which can change them.", "The remaining notes are on the crystal's structure and ground state.", "In our tests on oxides, the gap in r²SCAN with a U missed measured ones by 0.5 eV on average, and was about as often too wide as too narrow.", "r²SCAN+U can choose the wrong magnetic order, or give one to a crystal that really has none."], "caution": "Some of these results are doubtful; see the notes after them.", "values": {"gap_slope_with_pressure_meV_per_GPa": 12.9, "gap_slope_with_log_volume_eV": -1.71, "least_direct_gap_slope_with_log_volume_eV": null, "log_moment_slope_with_log_volume": 0.01, "hydrostatic_bulk_modulus_GPa": 132}, "structure": {"cell": {"a": 8.715, "c": 20.183}, "sites": [["Mn", "3a", 0, 0, 0.0032], ["Fe", "3a", 0, 0, 0.1959], ["Fe", "3a", 0, 0, 0.5026], ["Fe", "3a", 0, 0, 0.6955], ["Sn", "3a", 0, 0, 0.3492], ["Sn", "3a", 0, 0, 0.8482], ["P", "9b", 0.0278, 0.3633, 0.7636], ["P", "9b", 0.0317, 0.6689, 0.2665], ["O", "9b", 0.0179, 0.2049, 0.1555], ["O", "9b", 0.0045, 0.7841, 0.6641], ["O", "9b", 0.0036, 0.1768, 0.7788], ["O", "9b", 0.0001, 0.8325, 0.2738], ["O", "9b", 0.1108, 0.4413, 0.6985], ["O", "9b", 0.147, 0.6897, 0.2071], ["O", "9b", 0.1659, 0.5005, 0.0912], ["O", "9b", 0.16, 0.6721, 0.5841]], "relaxed_in": "r²SCAN+U (U = 1.7 eV on Mn and 2.5 eV on Fe)", "starting_structure": "a calculated one from the Materials Project"}, "ground_state": {"method": "r²SCAN+U", "program": "dft", "energy_above_hull_meV_per_atom": 88, "band_gap_eV": 0.72, "band_gap_with_spin_orbit_eV": 0.72, "magnetic_order": "ferrimagnetic"}, "notes_on_the_results": {"notes": ["With 2% less and more volume (steps of 0.02 in ln V), and the shape and atoms relaxed, in the same magnetic order, the pressure changes by +2.73 and −2.56 GPa, which is a bulk modulus of 132 GPa. Each 1% of volume changes a by 0.23% and c by 0.54%.", "The r²SCAN+U gap changes by +34 meV when squeezed and by −34 meV when stretched, so dE/d ln V is −1.71 eV and dE/dP is 12.9 meV per GPa.", "The least direct gap changes by +32 meV when squeezed and by −57 meV when stretched. Those make no single slope. The squeezed side alone gives a dE/d ln V of −1.61 eV and the stretched side −2.84, and neither counts as a result.", "The integral of the spin density's size, which is 0.52 μB per atom, changes by −0.02% when squeezed and by +0.04% when stretched, so d ln m/d ln V is 0.01. The net moment doesn't change."]}, "run_times": {"this_property": ["r²SCAN+U relaxation in a fixed cell, 5 runs (36 atoms, 98 k-points, spin-polarised): from 1.8 min (9 steps) to 5.3 min (8 steps) on 16 vCPUs, summing to 19 min.", "r²SCAN+U single point with band energies, 3 runs (36 atoms, 98 k-points, bands at 31 k-points, spin-polarised): 71 s to 1.9 min each on 16 vCPUs (Intel Xeon), summing to 4.5 min.", "Together these used 6.4 vCPU-hours."]}}